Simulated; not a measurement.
{"formula": "La6GeP2S3", "space_group": "C2/m", "property": "plasma frequency and Fermi velocity", "method": {"name": "r²SCAN+rVV10", "program": "The DFT code and BoltzTraP2 26.3.1", "known_error": "In our tests on 28 metals, its plasma frequencies missed the measured ones by 13% in the median and were mostly too high, most of all in the magnets Fe and FeSn, at 1.7 and 2.6 times the measured."}, "notes": ["BoltzTraP2 interpolated the bands from 533 irreducible k-points. The sums over the Fermi surface are at 300 K, without spin–orbit coupling. The plasma frequency is Drude's, unscreened. All electrons are taken to have one mean free path λ, which isn't calculated. Correlations that make electrons heavier are left out."], "values": {"plasma_frequency_eV": 3.52, "rms_fermi_velocity_1e5_m_per_s": 6.51, "resistivity_times_mean_free_path_1e-16_ohm_m2": 26.8, "lowest_plasma_frequency_eV": 3.44, "highest_plasma_frequency_eV": 3.63, "resistivity_times_mean_free_path_along_best_axis_1e-16_ohm_m2": 25.9, "resistivity_times_mean_free_path_along_worst_axis_1e-16_ohm_m2": 27.9}, "structure": {"cell": {"a": 18.487, "b": 4.251, "c": 8.48, "beta": 103.08}, "sites": [["La", "4i", 0.1665, 0, 0.0868], ["La", "4i", 0.168, 0, 0.5798], ["La", "4i", 0.4989, 0, 0.7491], ["Ge", "2a", 0, 0, 0], ["P", "4i", 0.3321, 0, 0.6649], ["S", "2c", 0, 0, 0.5], ["S", "4i", 0.333, 0, 0.168]], "relaxed_in": "r²SCAN+rVV10", "starting_structure": "a calculated one from the Alexandria database"}, "ground_state": {"method": "r²SCAN+rVV10", "program": "dft", "energy_above_hull_meV_per_atom": 11, "magnetic_order": "none"}, "notes_on_the_results": {"notes": ["The plasma frequency is 3.63 eV at 17° from the normal to the bc plane, 3.48 at 17° from c and 3.44 along b, with a root mean square of 3.52. On their own k-mesh, these sums have 0.30 states per eV and atom at the Fermi level.", "The resistivity times λ is 25.9 × 10⁻¹⁶ Ω m² at 29° from [101], 26.7 along b and 27.9 at 12° from [10−1], with a harmonic mean of 26.8."]}, "run_times": {"this_property": ["r²SCAN+rVV10 single point with band energies, 5 runs (12 atoms, 162 k-points): from 17 s (bands at 80 k-points) to 38 s (bands at 320 k-points) on 16 vCPUs (AMD EPYC), summing to 2.4 min.", "BoltzTraP2, band interpolation and Boltzmann transport, 3 runs (12 atoms, 4 bands): from 3 s (80 irreducible k-points) to 4 s (533 irreducible k-points) on 4 vCPUs (AMD EPYC), summing to 11 s.", "Together these used 39 vCPU-minutes."]}}